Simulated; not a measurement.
{"formula": "Mg4Pd3Zn", "space_group": "P4/mmm", "property": "Bader charges", "method": {"name": "r²SCAN, with Bader's analysis of the density", "program": "our DFT code", "known_error": "In our tests on over 100 crystals, our DFT code's and VASP's mean charges of an element differed by 0.01 e in the median, and by about 0.3 e at most, in perchlorates, where our DFT code's match a calculation with all the electrons."}, "notes": ["Sites are numbered by element in the order of the structure's list, and are given only where an element's atoms differ by 0.05 e or more.", "A Bader charge is not an oxidation state: in a salt it's usually smaller, and in an alloy it also counts how the atoms share the space.", "Our own script averages the atoms' charges, and gives any maximum of the density on a bond between two like atoms of a non-metal or metalloid to those atoms.", "Electrons between the atoms, as in an electride, count as an atom's unless the density has a maximum there."], "values": {"mean_charges_e": {"Mg": 1.57, "Pd": -1.69, "Zn": -1.23}, "charges_of_unlike_sites_e": {"Pd1": -1.6, "Pd2": -1.73}, "mean_basin_volumes_Å3": {"Mg": 5.7, "Pd": 26.7, "Zn": 25.7}}, "structure": {"cell": {"a": 3.153, "c": 12.935}, "sites": [["Mg", "2g", 0, 0, 0.1224], ["Mg", "2g", 0, 0, 0.3659], ["Pd", "1c", 0.5, 0.5, 0], ["Pd", "2h", 0.5, 0.5, 0.2454], ["Zn", "1d", 0.5, 0.5, 0.5]], "relaxed_in": "r²SCAN", "starting_structure": "a calculated one from the Alexandria database"}, "ground_state": {"method": "r²SCAN", "program": "our DFT code", "energy_above_hull_meV_per_atom": 21, "magnetic_order": "none"}, "run_times": {"this_property": ["Our DFT code, r²SCAN single point with Bader charges (8 atoms, 676 k-points): 15 s on 4 vCPUs (AMD EPYC)."]}}